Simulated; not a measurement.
{"title": "an adsorbed AuCl taking Cl from the terrace, and leaving as AuCl₂, on Au(111) with 1 Cl on the cell's terrace", "sort": "a metal adatom's uptake of a ligand, and its desorption", "process": "chemical etching, by neutral molecules or atoms in a vacuum, with no ions, light or solvent", "equation": "*AuCl + *Cl → AuCl₂(g)", "notation": "A star marks an atom or group that is bound to the metal, and (g) one molecule in the gas. The adatom is written with every ligand that touches it, whether or not that also touches the terrace.", "surface": "Au(111), with one Au adatom as *AuCl, and 1 further Cl on the terrace in each cell (0.9 per nm²). A learned potential relaxed 240 arrangements, and DFT 3 of the lowest that have just those ligands on the adatom, a further Cl near it and a whole terrace. The lowest that kept those ligands and the terrace in DFT is used, and another form may be lower.", "series": [{"series": "A metal's adatom takes a ligand from the terrace and desorbs (the element that it takes: Cl; the atoms of that element that it already has: 1; its other ligands, which are O atoms: 0; the atoms of that element on the cell's terrace: 1)", "what_changes": "the metal and its face", "here": "Au on Au(111)"}, {"series": "A metal's adatom takes a ligand from the terrace and desorbs (the metal and its face: Au on Au(111); the atoms of that element that it already has: 1; its other ligands, which are O atoms: 0; the atoms of that element on the cell's terrace: 1)", "what_changes": "the element that it takes", "here": "Cl"}, {"series": "A metal's adatom takes a ligand from the terrace and desorbs (the metal and its face: Au on Au(111); the element that it takes: Cl; its other ligands, which are O atoms: 0; the atoms of that element on the cell's terrace: 1)", "what_changes": "the atoms of that element that it already has", "here": 1}, {"series": "A metal's adatom takes a ligand from the terrace and desorbs (the metal and its face: Au on Au(111); the element that it takes: Cl; the atoms of that element that it already has: 1; its other ligands, which are O atoms: 0)", "what_changes": "the atoms of that element on the cell's terrace", "here": 1}], "method": {"slab": "The slab was cut from the bulk crystal, with 4 atomic layers. The lowest 2 are held at the bulk's places. For this record DFT relaxed all but the 32 held atoms of the slab's 67 (Au₆₅Cl₂), in a periodic cell of 11.60 by 11.60 Å at 120° (1.16 nm²) that is 22.5 Å high.", "dft": "Plane-wave PAW DFT, with a cutoff of 510 eV (around which the plane waves fade out), a 4×4 mesh of k-points shifted from Γ by 0.5 and 0.5 of a step, Gaussian smearing of 0.2 eV and a dipole correction. Each gas is one molecule in a box, at the same cutoff. Structures were converged on r²SCAN+rVV10's own forces, to 0.03 eV/Å unless a doubt says otherwise, by our optimiser, in which a learned potential only chooses the next point. Each energy is then a single point with a search for lower electronic states, magnetic ones included. The values in rev-vdW-DF2 and RPBE are such single points on r²SCAN+rVV10's structures, and not those methods' own minima or saddles. RPBE has no dispersion term, so can put a state that dispersion binds, as it does a large adsorbed molecule, far too high.", "search": "Paths were searched with the potential PET-MAD (PET-MAD-S 1.6, learned from r²SCAN without spin), with D3(BJ) added. From 2 choices of reacting atoms it relaxed 96 poses with the bonds half made, tried to climb from 5 of them to saddles, and drove the bonds from 10 other starts, and found 10 paths, repeats included. The choices were of these sorts: with Cl pulled along the terrace; with Cl pulled off the terrace. 3 of the lowest paths were then tried in DFT. Each saddle has a negative curvature in DFT, and was followed down on both sides. A lower path, or another reaction altogether, may exist. Beside those counts, a second search from 23 new starts, with another learned potential, offered DFT one further path. Lastly, a learned potential tried 261 hops, turns and uptakes, in search of a lower route, with any minima that the terrace's symmetry or an exchange of like atoms relates taken as one. DFT sized 1 route, by a few steps of relaxation at new minima, and across the proposed modes of new saddles. The record gives the best that DFT then followed, with each saddle converged and followed down on both sides. Not every saddle's vibrations were calculated, and at those without, only a few directions were tested for a second negative curvature.", "zero_point_terms": "They are harmonic, from the vibrations of 9 atoms at and around the reacting bonds, with all the others held.", "warnings": "The optimiser's points go through the program's interface for dynamics, which can warn of a trajectory's energy whenever the search jumps to an unrelated structure. A real change of electronic state at a given structure shows against its single point, and is then listed as a doubt."}, "known_errors": ["This sort of step hasn't been checked against measurements. In a related check of 14 measured bonds of H, O, Cl and I atoms to metals, r²SCAN+rVV10 overbound by a mean 12% (28% in the four with a halogen), where RPBE erred by 5%.", "In 25 such steps whose site and path were searched again, from other seeds and harder, the barrier moved by a mean 0.09 eV (16%). It fell by 0.1 to 0.2 eV in four, and rose by 0.1 to 0.5 eV in six. ", "Energies are electronic ones, extrapolated to no smearing, with no zero-point, thermal or entropy terms and no spin–orbit coupling. They hold for this slab and coverage, and the slab's size wasn't varied for this case.", "The adatom stands for one that a step edge, an ion or earlier etching has supplied, and the cost of making it isn't included. Real metals often etch through a thicker reacted layer, or as dimers and trimers, which weren't calculated."], "doubts": ["The leaving molecule has an open shell, for which semilocal DFT without spin–orbit coupling is less sure. That bears only on the energies to the gas.", "The slab lacks the real face's herringbone reconstruction."], "reacting_bonds": {"mechanism_searched": "The adatom binds one more Cl, which may also stay bound to the terrace. The path ends at the adsorbed AuCl₂, if that has a minimum, and the desorption is then given only as an energy.", "bonds_to_form": ["Au65–Cl67"], "bonds_free_to_break_or_stay": ["Au56–Cl67", "Au57–Cl67"]}, "outcome": "5 saddles were found on the path. The step's largest rise is from the path's end to the products apart. At the path's end the new ligand is on 1 terrace atom.", "values": [{"quantity": "barrier", "definition": "The energy of saddle 5 less that of the surface before the step. It's the path's largest rise from a minimum to a later saddle.", "eV": {"r²SCAN+rVV10": 0.1, "rev-vdW-DF2": 0.09, "RPBE": 0.07}, "agreement": "The slab's 2 methods with dispersion span 0.01 eV.", "zero_point_term_to_add_eV": {"r²SCAN+rVV10": 0.0}}, {"quantity": "reverse barrier", "definition": "The energy of saddle 5 less that of the path's end. It's the largest such rise on the way back from the path's end, from a minimum that has the new bond, and before any clearly lower one that lacks it.", "eV": {"r²SCAN+rVV10": 0.35, "rev-vdW-DF2": 0.44, "RPBE": 0.66}, "agreement": "The slab's 2 methods with dispersion span 0.09 eV, or 26% of r²SCAN+rVV10's value.", "zero_point_term_to_add_eV": {"r²SCAN+rVV10": -0.01}}, {"quantity": "largest rise", "definition": "Each method's own largest rise from one state to a later one, between the reactants and the products, among the states that it calculated. In r²SCAN+rVV10 it's from the path's end to the products apart.", "eV": {"r²SCAN+rVV10": 2.81, "rev-vdW-DF2": 2.3, "RPBE": 1.1}, "agreement": "The slab's 2 methods with dispersion span 0.51 eV, or 18% of r²SCAN+rVV10's value.", "zero_point_term_to_add_eV": {"r²SCAN+rVV10": -0.01}}, {"quantity": "reaction energy", "definition": "The energy of the products apart less that of the surface before the step. It's negative where the step releases energy. The surface after was relaxed from an earlier path's end, and may not be in its lowest form.", "eV": {"r²SCAN+rVV10": 2.56, "rev-vdW-DF2": 1.95, "RPBE": 0.51}, "agreement": "The slab's 2 methods with dispersion agree on the sign, and span 0.61 eV, or 24% of r²SCAN+rVV10's value. RPBE, without dispersion, has the same sign as r²SCAN+rVV10.", "zero_point_term_to_add_eV": {"r²SCAN+rVV10": -0.01}}, {"quantity": "reaction energy before anything leaves", "definition": "The energy of the path's end less that of the surface before the step. The path's end may not be the adsorbed product's lowest form.", "eV": {"r²SCAN+rVV10": -0.25, "rev-vdW-DF2": -0.35, "RPBE": -0.59}, "agreement": "The slab's 2 methods with dispersion agree on the sign, and span 0.10 eV, or 40% of r²SCAN+rVV10's value. RPBE, without dispersion, has the same sign as r²SCAN+rVV10.", "zero_point_term_to_add_eV": {"r²SCAN+rVV10": 0.0}}, {"quantity": "desorption energy of what leaves", "definition": "The energy of the products apart less that of the path's end. It includes the surface's relaxation afterwards, and no barrier to it was searched for. The path's end may not be the adsorbed product's lowest form.", "eV": {"r²SCAN+rVV10": 2.81, "rev-vdW-DF2": 2.3, "RPBE": 1.1}, "agreement": "The slab's 2 methods with dispersion agree on the sign, and span 0.51 eV, or 18% of r²SCAN+rVV10's value. RPBE, without dispersion, has the same sign as r²SCAN+rVV10.", "zero_point_term_to_add_eV": {"r²SCAN+rVV10": -0.01}}, {"quantity": "reaction energy to the lowest adsorbed product found", "definition": "The energy of the lowest adsorbed product of a separate search, to which no path is given, less that of the surface before the step. In it the adatom is on 2 terrace atoms, and has Cl at 2.29 Å (on 1 terrace atom) and Cl at 2.29 Å (on 1 terrace atom).", "eV": {"r²SCAN+rVV10": -0.42, "rev-vdW-DF2": -0.52, "RPBE": -0.74}, "agreement": "The slab's 2 methods with dispersion agree on the sign, and span 0.10 eV, or 24% of r²SCAN+rVV10's value. RPBE, without dispersion, has the same sign as r²SCAN+rVV10.", "zero_point_term_to_add_eV": {"r²SCAN+rVV10": 0.01}}, {"quantity": "desorption energy from the lowest adsorbed product found", "definition": "The energy of the products apart less that of this adsorbed product. No barrier to it was searched for.", "eV": {"r²SCAN+rVV10": 2.99, "rev-vdW-DF2": 2.47, "RPBE": 1.26}, "agreement": "The slab's 2 methods with dispersion agree on the sign, and span 0.52 eV, or 17% of r²SCAN+rVV10's value. RPBE, without dispersion, has the same sign as r²SCAN+rVV10.", "zero_point_term_to_add_eV": {"r²SCAN+rVV10": -0.02}}], "rate_constants": {"about": "log₁₀ of rates in s⁻¹ over one saddle at one site, by harmonic transition-state theory. Each takes its method's energies, and r²SCAN+rVV10's quantum vibrations of the atoms that the zero-point terms cover, with those under 50 cm⁻¹ raised to that. The spread is that of the methods with dispersion. It isn't the whole error, since tunnelling, other paths, anharmonic motion and the other atoms' entropy are left out. None is given where a barrier is too low for the theory, or from a molecule that the method binds by under 3kT. They haven't been checked against measurements, and aren't rates of growth or etching.", "tables": [{"of": "From the surface before the step over saddle 5. The products lie above this saddle, so the whole step can be far slower.", "rates": [{"celsius": 25, "log10_per_second": {"r²SCAN+rVV10": 10.6, "rev-vdW-DF2": 10.9, "RPBE": 11.1}, "spread_in_decades": 0.3}, {"celsius": 250, "log10_per_second": {"r²SCAN+rVV10": 11.3, "rev-vdW-DF2": 11.5, "RPBE": 11.7}, "spread_in_decades": 0.2}, {"celsius": 600, "log10_per_second": {"r²SCAN+rVV10": 11.7, "rev-vdW-DF2": 11.8, "RPBE": 11.9}, "spread_in_decades": 0.1}]}, {"of": "Backwards from the path's end over saddle 5.", "rates": [{"celsius": 25, "log10_per_second": {"r²SCAN+rVV10": 6.4, "rev-vdW-DF2": 4.9, "RPBE": 1.2}, "spread_in_decades": 1.5}, {"celsius": 250, "log10_per_second": {"r²SCAN+rVV10": 8.9, "rev-vdW-DF2": 8.0, "RPBE": 5.9}, "spread_in_decades": 0.9}, {"celsius": 600, "log10_per_second": {"r²SCAN+rVV10": 10.2, "rev-vdW-DF2": 9.7, "RPBE": 8.5}, "spread_in_decades": 0.5}]}]}, "notes": ["Where two minima follow each other on the path, the saddle between them wasn't located. They can differ in conformation or in bonding.", "rev-vdW-DF2's values are less sure, since the program warned of the leaving gas (fractionally occupied shell)."], "states": {"about": "All of these are r²SCAN+rVV10's, unless a key names another method. An atom's number is its place in the cell, and a bonded neighbour is any atom within about 1.3 times the sum of the covalent radii, which at a saddle can be a mere contact. Energies count from the surface before the step, with any arriving gas far away. An imaginary wavenumber is from DFT's curvature along a direction that the optimiser's model gave, so its size is a lower limit. Atoms' moments are Hirshfeld's. Where a molecule has no bound empty level, its LUMO is a state of its box. A d band's centre is taken from 10 eV below the Fermi level to 5 eV above. The dipole is the whole cell's, and is positive where its positive end is on top.", "in_order": [{"state": "the surface before the step", "is": "a minimum", "energy_eV": 0.0, "lengths_Å": {"Au65–Cl67": 4.79, "Au56–Cl67": 6.31, "Au57–Cl67": 3.89}, "bonded_neighbours_Å": {"Au56": "9 Au at 2.85 to 2.94", "Au57": "9 Au at 2.77 to 2.98", "Au65": "Cl66 2.40, Au49 2.66, Au52 2.66, Au53 2.68", "Cl67": "Au50 2.60, Au61 2.64, Au62 2.66"}, "bader_charges_e": {"Au56": -0.01, "Au57": -0.01, "Au65": 0.16, "Cl67": -0.42}, "work_function_eV": 5.6, "d_band_centres_from_the_fermi_level_eV": {"Au56": -3.7, "Au57": -3.75, "Au65": -3.37}, "dipole_e_Å": -0.22}, {"state": "the path's start", "is": "a minimum", "energy_eV": 0.0, "lengths_Å": {"Au65–Cl67": 4.79, "Au56–Cl67": 6.31, "Au57–Cl67": 3.89}}, {"state": "intermediate 1", "is": "a minimum", "energy_eV": 0.09, "lengths_Å": {"Au65–Cl67": 5.69, "Au56–Cl67": 5.01, "Au57–Cl67": 4.77}, "other_bonds_since_the_reactants": "Au51–Cl67 formed, and Au61–Cl67 parted"}, {"state": "saddle 1", "is": "a saddle", "energy_eV": 0.1, "lengths_Å": {"Au65–Cl67": 5.71, "Au56–Cl67": 4.64, "Au57–Cl67": 5.19}, "angles_deg": {"Au56–Cl67–Au65": 116, "Au57–Cl67–Au65": 86}, "imaginary_wavenumber_per_cm": 27, "bonded_neighbours_Å": {"Au56": "9 Au at 2.85 to 2.96", "Au57": "9 Au at 2.78 to 2.98", "Au65": "Cl66 2.41, Au49 2.66, Au53 2.67, Au52 2.67", "Cl67": "Au50 2.57, Au51 2.59"}, "bader_charges_e": {"Au56": -0.01, "Au57": -0.01, "Au65": 0.16, "Cl67": -0.43}, "work_function_eV": 5.66, "dipole_e_Å": -0.26, "other_bonds_since_the_reactants": "Au51–Cl67 formed, and Au61–Cl67 parted"}, {"state": "intermediate 2", "is": "a minimum", "energy_eV": 0.02, "lengths_Å": {"Au65–Cl67": 5.55, "Au56–Cl67": 3.85, "Au57–Cl67": 6.3}, "other_bonds_since_the_reactants": "Au51–Cl67 and Au55–Cl67 formed, and Au61–Cl67 and Au62–Cl67 parted"}, {"state": "saddle 2", "is": "a saddle", "energy_eV": 0.07, "lengths_Å": {"Au65–Cl67": 5.08, "Au56–Cl67": 3.05, "Au57–Cl67": 5.32}, "angles_deg": {"Au56–Cl67–Au65": 52, "Au57–Cl67–Au65": 55}, "imaginary_wavenumber_per_cm": 27, "bonded_neighbours_Å": {"Au56": "9 Au at 2.82 to 3.03", "Au57": "9 Au at 2.77 to 2.98", "Au65": "Cl66 2.42, Au52 2.66, Au49 2.67, Au53 2.67", "Cl67": "Au55 2.57, Au51 2.58"}, "bader_charges_e": {"Au56": 0.05, "Au57": -0.01, "Au65": 0.16, "Cl67": -0.43}, "work_function_eV": 5.66, "dipole_e_Å": -0.26, "other_bonds_since_the_reactants": "Au51–Cl67 and Au55–Cl67 formed, and Au50–Cl67, Au61–Cl67 and Au62–Cl67 parted"}, {"state": "intermediate 3", "is": "a minimum", "energy_eV": 0.06, "lengths_Å": {"Au65–Cl67": 4.67, "Au56–Cl67": 2.68, "Au57–Cl67": 4.9}, "other_bonds_since_the_reactants": "Au51–Cl67 and Au55–Cl67 formed, and Au50–Cl67, Au61–Cl67 and Au62–Cl67 parted"}, {"state": "saddle 3", "is": "a saddle", "energy_eV": 0.07, "lengths_Å": {"Au65–Cl67": 4.75, "Au56–Cl67": 2.58, "Au57–Cl67": 4.61}, "angles_deg": {"Au56–Cl67–Au65": 55, "Au57–Cl67–Au65": 62}, "imaginary_wavenumber_per_cm": 26, "bonded_neighbours_Å": {"Au56": "Cl67 2.58, 9 Au at 2.81 to 3.06", "Au57": "9 Au at 2.77 to 2.97", "Au65": "Cl66 2.42, Au52 2.66, Au49 2.66, Au53 2.67", "Cl67": "Au55 2.57, Au56 2.58"}, "bader_charges_e": {"Au56": 0.1, "Au57": -0.01, "Au65": 0.16, "Cl67": -0.43}, "work_function_eV": 5.68, "dipole_e_Å": -0.28, "other_bonds_since_the_reactants": "Au55–Cl67 formed, and Au50–Cl67, Au61–Cl67 and Au62–Cl67 parted"}, {"state": "intermediate 4", "is": "a minimum", "energy_eV": 0.02, "lengths_Å": {"Au65–Cl67": 5.13, "Au56–Cl67": 2.63, "Au57–Cl67": 3.9}, "other_bonds_since_the_reactants": "Au55–Cl67 and Au60–Cl67 formed, and Au50–Cl67, Au61–Cl67 and Au62–Cl67 parted"}, {"state": "saddle 4", "is": "a saddle", "energy_eV": 0.06, "lengths_Å": {"Au65–Cl67": 4.75, "Au56–Cl67": 2.57, "Au57–Cl67": 3.31}, "angles_deg": {"Au56–Cl67–Au65": 55, "Au57–Cl67–Au65": 72}, "imaginary_wavenumber_per_cm": 23, "bonded_neighbours_Å": {"Au56": "Cl67 2.57, 9 Au at 2.83 to 3.12", "Au57": "9 Au at 2.78 to 3.08", "Au65": "Cl66 2.41, Au52 2.65, Au49 2.66, Au53 2.67", "Cl67": "Au60 2.55, Au56 2.57"}, "bader_charges_e": {"Au56": 0.1, "Au57": 0.02, "Au65": 0.16, "Cl67": -0.43}, "work_function_eV": 5.69, "dipole_e_Å": -0.28, "other_bonds_since_the_reactants": "Au60–Cl67 formed, and Au50–Cl67, Au61–Cl67 and Au62–Cl67 parted"}, {"state": "intermediate 5", "is": "a minimum", "energy_eV": 0.05, "lengths_Å": {"Au65–Cl67": 4.43, "Au56–Cl67": 2.66, "Au57–Cl67": 2.69}, "other_bonds_since_the_reactants": "Au60–Cl67 formed, and Au50–Cl67, Au61–Cl67 and Au62–Cl67 parted"}, {"state": "intermediate 6", "is": "a minimum", "energy_eV": 0.06, "lengths_Å": {"Au65–Cl67": 3.69, "Au56–Cl67": 2.58, "Au57–Cl67": 2.58}, "other_bonds_since_the_reactants": "Au50–Cl67, Au61–Cl67 and Au62–Cl67 parted"}, {"state": "saddle 5", "is": "a saddle", "energy_eV": 0.1, "lengths_Å": {"Au65–Cl67": 3.01, "Au56–Cl67": 2.52, "Au57–Cl67": 2.96}, "angles_deg": {"Au56–Cl67–Au65": 89, "Au57–Cl67–Au65": 105}, "imaginary_wavenumber_per_cm": 58, "bonded_neighbours_Å": {"Au56": "Cl67 2.52, 9 Au at 2.82 to 3.09", "Au57": "9 Au at 2.76 to 3.09", "Au65": "Cl66 2.44, Au49 2.66, Au52 2.66, Au53 2.66", "Cl67": "Au56 2.52"}, "bader_charges_e": {"Au56": 0.11, "Au57": 0.06, "Au65": 0.21, "Cl67": -0.45}, "work_function_eV": 5.74, "dipole_e_Å": -0.32, "other_bonds_since_the_reactants": "Au50–Cl67, Au61–Cl67 and Au62–Cl67 parted"}, {"state": "the path's end", "is": "a minimum", "energy_eV": -0.25, "lengths_Å": {"Au65–Cl67": 2.29, "Au56–Cl67": 2.77, "Au57–Cl67": 4.36}, "bonded_neighbours_Å": {"Au56": "Cl67 2.77, 9 Au at 2.87 to 3.00", "Au57": "9 Au at 2.84 to 2.95", "Au65": "Cl67 2.29, Cl66 2.29, Au53 2.74", "Cl67": "Au65 2.29, Au56 2.77"}, "bader_charges_e": {"Au56": 0.06, "Au57": -0.02, "Au65": 0.37, "Cl67": -0.4}, "work_function_eV": 5.53, "dipole_e_Å": -0.17, "other_bonds_since_the_reactants": "Au49–Au65, Au50–Cl67, Au52–Au65, Au61–Cl67 and Au62–Cl67 parted"}, {"state": "the surface after the step", "is": "a minimum", "bonded_neighbours_Å": {"Au56": "9 Au at 2.90 to 2.92", "Au57": "9 Au at 2.90 to 2.92"}, "bader_charges_e": {"Au56": -0.03, "Au57": -0.03}, "work_function_eV": 5.26, "dipole_e_Å": -0.01}, {"state": "the leaving gas", "is": "a molecule of AuCl₂", "lengths_Å": {"Au65–Cl67": 2.2}, "bonded_neighbours_Å": {"Au65": "Cl66 2.20, Cl67 2.20", "Cl67": "Au65 2.20"}, "bader_charges_e": {"Au65": 0.54, "Cl67": -0.27}, "moments_muB": {"molecule": 1.0, "Au65": 0.34, "Cl66": 0.33, "Cl67": 0.33}, "homo_lumo_gap_eV": {"r²SCAN+rVV10": 0.26}}]}, "structures": {"about": "Positions in Å of the reacting groups and the atoms that hold them, with the vacuum along +z. The minima and saddles are r²SCAN+rVV10's. The slab is periodic in its plane, so two bonded atoms may be printed a cell apart.", "the path's start": "Au49 -0.15 6.70 12.93; Au50 -1.33 9.34 13.10; Au51 2.91 1.71 13.09; Au52 1.46 4.14 13.26; Au53 3.07 6.72 12.98; Au54 1.51 9.24 13.19; Au55 0.02 11.78 13.13; Au56 4.35 4.18 13.12; Au57 5.84 6.68 13.06; Au60 7.22 4.13 13.13; Au61 -2.96 6.52 13.11; Au62 7.13 9.30 13.10; Au65 1.42 6.15 15.01; Cl66 1.37 8.43 15.77; Cl67 2.97 -1.68 14.98", "saddle 1": "Au49 -0.19 6.66 12.97; Au50 -1.44 9.18 13.09; Au51 2.86 1.75 13.12; Au52 1.42 4.17 13.25; Au53 3.07 6.72 12.98; Au54 1.47 9.23 13.18; Au55 0.03 11.76 13.08; Au56 4.37 4.19 13.11; Au57 5.84 6.68 13.12; Au60 7.24 4.17 13.12; Au61 -2.98 6.66 13.10; Au62 7.17 9.18 13.08; Au65 1.45 6.17 15.02; Cl66 1.44 8.46 15.75; Cl67 3.24 0.18 15.15", "saddle 2": "Au49 -0.20 6.72 12.96; Au50 -1.52 9.21 13.06; Au51 2.80 1.66 13.13; Au52 1.43 4.17 13.24; Au53 3.07 6.75 12.98; Au54 1.47 9.21 13.17; Au55 0.11 11.75 13.12; Au56 4.37 4.25 13.06; Au57 5.86 6.72 13.12; Au60 7.27 4.22 13.12; Au61 -2.97 6.71 13.12; Au62 7.22 9.21 13.12; Au65 1.43 6.17 15.00; Cl66 1.40 8.48 15.73; Cl67 4.37 2.03 15.15", "saddle 3": "Au49 -0.20 6.72 12.97; Au50 -1.53 9.21 13.09; Au51 2.82 1.62 13.09; Au52 1.40 4.12 13.23; Au53 3.06 6.77 12.97; Au54 1.48 9.19 13.18; Au55 0.05 11.66 13.12; Au56 4.31 4.25 13.11; Au57 5.85 6.72 13.11; Au60 7.28 4.20 13.07; Au61 -2.97 6.70 13.12; Au62 7.22 9.21 13.14; Au65 1.43 6.12 14.98; Cl66 1.42 8.41 15.75; Cl67 4.75 2.73 15.15", "saddle 4": "Au49 -0.19 6.74 12.96; Au50 -1.50 9.26 13.11; Au51 2.88 1.65 13.11; Au52 1.40 4.10 13.23; Au53 3.07 6.80 12.98; Au54 1.45 9.23 13.18; Au55 -0.01 11.69 13.07; Au56 4.23 4.19 13.10; Au57 5.86 6.80 13.06; Au60 7.35 4.22 13.11; Au61 -2.95 6.77 13.11; Au62 7.25 9.26 13.15; Au65 1.44 6.10 14.98; Cl66 1.42 8.38 15.76; Cl67 5.79 4.23 15.14", "saddle 5": "Au49 -0.19 6.70 13.02; Au50 -1.50 9.22 13.11; Au51 2.87 1.61 13.12; Au52 1.40 4.08 13.16; Au53 3.06 6.81 12.88; Au54 1.44 9.22 13.19; Au55 0.02 11.68 13.12; Au56 4.34 4.05 13.12; Au57 5.87 6.74 13.13; Au60 7.27 4.15 13.08; Au61 -2.96 6.68 13.12; Au62 7.25 9.22 13.14; Au65 1.53 6.06 14.93; Cl66 1.52 8.38 15.70; Cl67 4.43 5.32 15.29", "the path's end": "Au49 -0.04 6.67 13.08; Au50 -1.47 9.22 13.09; Au51 2.89 1.67 13.09; Au52 1.39 4.19 13.09; Au53 2.99 6.77 12.98; Au54 1.45 9.26 13.12; Au55 0.00 11.73 13.11; Au56 4.38 4.19 13.12; Au57 5.85 6.73 13.11; Au60 7.26 4.19 13.12; Au61 -2.90 6.71 13.12; Au62 7.26 9.23 13.12; Au65 2.08 6.22 15.51; Cl66 1.04 8.26 15.68; Cl67 3.30 4.29 15.67"}, "run_times": ["search for an adatom's site with the learned potential PET-MAD and D3(BJ), 2 runs (67 atoms): 246 to 490 s each on 16 vCPUs (AMD EPYC, Intel Xeon).", "r²SCAN+rVV10 relaxation, with the learned potential PET-MAD choosing the steps, 11 runs (64 to 67 atoms): 146 to 666 s each on 16 vCPUs (AMD EPYC, AMD EPYC 9755).", "r²SCAN+rVV10 single point, with a search for lower electronic states, 32 runs (64 to 67 atoms): 619 to 1,442 s each on 16 vCPUs (AMD EPYC, AMD EPYC 9755, Intel Xeon, Intel Xeon Platinum 8375C).", "r²SCAN+rVV10 relaxations of a molecule in the DFT code, from several shapes and spins (3 atoms): 1,395 s on 8 vCPUs (AMD EPYC).", "search for the step's paths with the learned potential PET-MAD and D3(BJ), 2 runs (67 atoms): 1,576 to 2,370 s each on 16 vCPUs (AMD EPYC).", "starts for a second search with the learned potential PET-MAD and D3(BJ), 2 runs (67 atoms): 363 to 417 s each on 8 vCPUs (AMD EPYC).", "searches for saddles and their ends with a learned potential, and not DFT, 7 runs (67 atoms): 18 to 73 s each on one shared H100.", "single points on a second search's paths with the learned potential PET-MAD and D3(BJ), 2 runs (67 atoms): 41 to 52 s each on 4 vCPUs (AMD EPYC).", "r²SCAN+rVV10 search for saddles and their ends in the DFT code, with the learned potential PET-MAD choosing the steps, 3 runs (67 atoms): 4,229 to 10,846 s each on 16 vCPUs (AMD EPYC, AMD EPYC 9755).", "r²SCAN+rVV10 relaxation of a molecule in the DFT code, with the learned potential PET-MAD choosing the steps, 3 runs (3 atoms): 95 to 200 s each on 8 vCPUs (AMD EPYC).", "r²SCAN+rVV10 single point of a molecule in the DFT code, with a search for lower electronic states, 3 runs (3 atoms): 39 to 184 s each on 8 vCPUs (AMD EPYC).", "rev-vdW-DF2 single point of a molecule in the DFT code, with a search for lower electronic states, 2 runs (3 atoms): 49 to 66 s each on 8 vCPUs (AMD EPYC).", "RPBE single point of a molecule in the DFT code, with a search for lower electronic states, 2 runs (3 atoms): 24 to 61 s each on 8 vCPUs (AMD EPYC).", "rev-vdW-DF2 single point, with a search for lower electronic states, 3 runs (67 atoms): 415 to 463 s each on 16 vCPUs (AMD EPYC).", "RPBE single point, with a search for lower electronic states, 3 runs (67 atoms): 407 to 574 s each on 16 vCPUs (AMD EPYC).", "rev-vdW-DF2 single points on 4 structures in the DFT code, with a search for lower electronic states, 2 runs (67 atoms): 1,787 to 2,132 s each on 16 vCPUs (AMD EPYC).", "RPBE single points on 4 structures in the DFT code, with a search for lower electronic states, 2 runs (67 atoms): 1,507 to 2,098 s each on 16 vCPUs (AMD EPYC).", "r²SCAN+rVV10 force constants by finite differences in the DFT code, 12 runs (64 to 67 atoms): 1,570 to 4,450 s each on 16 vCPUs (AMD EPYC, AMD EPYC 9755, Intel Xeon).", "r²SCAN+rVV10 force constants by finite differences in the DFT code, 2 runs (3 atoms): 121 to 532 s each on 8 vCPUs (AMD EPYC).", "relaxations with a learned potential, and not DFT (67 atoms): 1 s on one shared H100.", "r²SCAN+rVV10 rough relaxation of a proposed saddle across its mode in the DFT code, with the learned potential PET-MAD choosing the steps, 6 runs (67 atoms): 205 to 259 s each on 16 vCPUs (AMD EPYC 9755).", "r²SCAN+rVV10 rough relaxation of a proposed minimum in the DFT code, with the learned potential PET-MAD choosing the steps, 6 runs (67 atoms): 197 to 267 s each on 16 vCPUs (AMD EPYC 9755).", "rev-vdW-DF2 single points on 6 structures in the DFT code, with a search for lower electronic states (67 atoms): 4,350 s on 16 vCPUs (AMD EPYC 9755).", "RPBE single points on 6 structures in the DFT code, with a search for lower electronic states (67 atoms): 4,705 s on 16 vCPUs (AMD EPYC 9755)."]}